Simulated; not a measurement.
{"formula": "NdOCl", "space_group": "P4/nmm", "property": "point defect", "of": {"defect": "interstitial Cl"}, "method": {"name": "r²SCAN supercell at one k-point, searched from several starting structures in PBEsol, corrected for its size, and set against HSE06's band edges", "program": "VASP 6.6.1, with our DFT code for the band edges and the permittivity, and pydefect 0.10.1 for the correction"}, "notes": ["Charges from +1 to −1 were calculated, in a supercell of 48 atoms whose images lie 10.6 Å apart. There, at one mean-value k-point, away from Γ, VASP relaxed twelve defect structures with PBEsol, and then, with r²SCAN, the best at each charge that the defect held. A relaxation stops, often at its first step in the second functional, once it is predicted to gain under 4 meV more in the first or 8 meV in the second, and that gain is counted. One that runs out of steps may have up to 50 meV left. The size correction (after Kumagai and Oba) uses a static permittivity of 10.1 to 15.4 by axis.", "Aligned by the mean electrostatic potential, HSE06's valence-band top lies 0.67 eV below r²SCAN's, and its conduction-band bottom 0.21 eV above r²SCAN's, whose gap is 5.19 eV with the supercell's settings. The 4f electrons of Nd are held in the core, so any band edge, level or trapping that they would bring is left out. Unless it is said below, a deep level stays put while those edges move, so its depth changes by that edge's shift.", "The remaining notes are on the crystal's structure and ground state.", "Nd is calculated as trivalent, with its 4f electrons held in the core, so their moment and levels are left out. Its PAW file is pslibrary's, regenerated with an added f projector that was set by agreement with VASP.", "The gap in r²SCAN is usually too narrow, but the 4f levels that are left out, above all Pr's and Tb's, can really lie inside a wide gap, and make the real one narrower still."], "caution": "Some of these results are doubtful; see the notes after them.", "values": {"host_band_gap_eV": 6.07, "stable_charges": [1, -1], "transition_levels": [{"charges": "+1/-1", "above_valence_band_eV": 1.59, "below_conduction_band_eV": 4.48}], "formation_energy_with_fermi_level_at_valence_band_top_eV": {"+1": 2.65, "0": 4.46, "-1": 5.83}, "formation_energy_with_fermi_level_in_mid_gap_eV": 2.79, "growth_for_these_energies": {"favours_the_defect": "most", "chemical_potentials_from_elements_at_0_K_eV": {"Cl": -1.2}, "in_equilibrium_with": ["Cl₂ gas at 1000 K and 1 bar"]}, "opposite_growth": {"chemical_potentials_from_elements_at_0_K_eV": {"Cl": -4.14}, "in_equilibrium_with": ["elemental Nd", "solid Nd₂O₃ from the Materials Project"], "adds_to_formation_energy_eV": 2.94}, "capture_of_a_carrier": {"charge_before": 0, "captures": "electron", "zero_phonon_line_eV": 4.69, "relaxation_energy_eV": 2.16, "mean_phonon_energy_meV": null, "huang_rhys_factor": null, "classical_barrier_to_nonradiative_capture_eV": null, "emission_peak_if_radiative_eV": 2.53, "emission_width_at_300_K_eV": 0.83}}, "structure": {"origin_choice": 2, "cell": {"a": 4.051, "c": 6.805}, "sites": [["Nd", "2c", 0.25, 0.25, 0.1739], ["O", "2a", 0.75, 0.25, 0], ["Cl", "2c", 0.25, 0.25, 0.6284]], "relaxed_in": "r²SCAN", "starting_structure": "a measured one from the Crystallography Open Database"}, "ground_state": {"method": "r²SCAN", "program": "our DFT code", "energy_above_hull_meV_per_atom": 0, "magnetic_order_without_4f_moments": "none"}, "notes_on_the_results": {"notes": ["The level (+1/−1) takes more than one electron at once (negative U), and there the charge 0 lies 0.22 eV higher.", "At a charge of −1, it has 4 Cl at 2.82 Å, 4 Nd at 2.94 to 2.97 Å and 2 O at 3.27 to 3.30 Å. At a charge of +1, it has 2 Cl at 2.17 Å.", "The competing phases have Nd only as trivalent, so a real phase with another valence could raise the defect's least cost. From its element at 0 K, whatever else that would form, it costs 1.20 eV less.", "At a charge of 0 the defect can capture an electron from the conduction-band bottom, which frees 4.69 eV. The atoms then rearrange, by 18.5 amu^½ Å in mass-weighted distance, and give 2.16 eV to phonons, so the emission peaks at 2.53 eV. Of that relaxation, 0.38 eV is the correction for the cell's size, mostly for the ions' polarisation beyond it. The motion and its forces are only those within the cell. An atom moves by 1.5 Å or more, so that distance is too long if a like site lies nearer. By the forces that set off that motion, the phonons' mean energy is 29 meV, and so the Huang–Rhys factor is 73. That makes the band 0.59 eV wide at half its height in the cold, and 0.83 eV at 300 K. The two states' parabolas cross 0.74 eV up, which is the classical barrier to capture without light. Any error in HSE06's gap passes into these energies. This capture is at the level (0/−1), 1.37 eV above the valence-band top and 4.69 eV below the conduction-band bottom. That isn't among the levels above, since the state at a charge of 0 misses being stable by 0.22 eV where it comes nearest. In that state, with one unpaired electron and 91% of the atoms' spin on three Cl, it has 2 Cl at 2.43 Å and 2 Nd at 2.81 Å, and 2 Cl atoms have moved 0.8 Å away from it. One pair of parabolas doesn't describe so long a move, so the phonons' energy, the Huang–Rhys factor and the barrier can't be trusted. In our tests in GaN, this method's emission peaks were 0.15 to 0.9 eV too low.", "Cl₂ and O₂ are taken as no richer than at 1000 K and 1 bar, and all else is at 0 K. With the Fermi level less than 0.24 eV below the conduction-band bottom its energy is below zero, so it would form until it had pushed the Fermi level back.", "Each charge's spin was chosen at a k-point that splits degenerate levels, and in PBEsol unless another came close there, so a higher one may be the true one. Only its likeliest places were calculated, so a lower one may have been missed. Only the nearest neighbours are listed, so longer bonds may be left out. HSE06 often makes so wide a gap too narrow, by a few tenths of an eV or, in the widest, by over 2 eV, so levels may lie further from one edge or both than is given, and one just inside the true gap may be missed. The edges' error also passes into the formation energies of charged states, and of those with a shallow or localised carrier."], "on_the_method": {"known_error": "This sort of defect wasn't checked systematically, but donors' levels deeper than 0.1 eV were 0.4 eV from measured ones on average, and anion vacancies' 0.6 eV; formation energies were 0.5 eV off for Schottky and Frenkel pairs, nearly all in halides, and a like calculation of neutral oxygen vacancies was 0.8 eV off."}}, "run_times": {"this_property": ["Our DFT code, r²SCAN single point (6 atoms, 96 k-points): 6 s on 4 vCPUs (AMD EPYC).", "Our DFT code, HSE06 single point with band energies (6 atoms, 75 k-points, bands at 5 k-points): 35 s on 16 vCPUs (AMD EPYC).", "Our DFT code, r²SCAN single point with band energies (6 atoms, 245 k-points, bands at 4 k-points): 8 s on 4 vCPUs (AMD EPYC).", "Our DFT code, r²SCAN DFPT Γ-point phonons, permittivity and Born charges with their ground state (6 atoms, 96 k-points, 384-point k-mesh for the field's response in a reduced basis, 864-point k-mesh for the sum of the electric susceptibility): 1.7 min on 4 vCPUs (Intel Xeon 6975P-C).", "pydefect, finite-size charge corrections, 14 runs: 2 to 3 s each on 4 vCPUs (Intel Xeon), summing to 29 s.", "Its runs, timed or not, include those on the perfect crystal, and any on an element, but not those behind its hull of competing phases."]}}